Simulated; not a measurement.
{"formula": "SrBi2Nb2O9", "space_group": "Cmc2_1", "property": "the optical frequencies, with the atoms that move in each", "method": {"name": "lattice dynamics at Γ, starting from the crystal as relaxed in vdW-DF-cx", "program": "VASP 6.6.1", "run_in": "vdW-DF-cx", "as_run": ["VASP calculated the vibrations at Γ from displacements in vdW-DF-cx, for the relaxed crystal."], "in_general": "The harmonic frequencies at the zone centre of the primitive cell are calculated in the ground state's own method and magnetic order, for a metal or an insulator. They leave out the longitudinal shift, anharmonicity and the rest of the zone, so they can't show that a crystal is stable. Against 15 or more crystals' measurements, r²SCAN's and HSE06's highest frequency was typically 2 or 3% off, more if soft. Our DFT code gives the force constants, or VASP the forces on displaced atoms, from which our own scripts take them. The scripts impose the crystal's symmetry and the acoustic sum rule, and find the modes."}, "notes": ["VASP calculated the vibrations at Γ from displacements in vdW-DF-cx, for the relaxed crystal."], "structure": {"cell": {"a": 24.747, "b": 5.548, "c": 5.544}, "sites": [["Sr", "4a", 0, 0.2482, 0], ["Bi", "8b", 0.1994, 0.2221, 0.0506], ["Nb", "8b", 0.0846, 0.2513, 0.4912], ["O", "4a", 0, 0.2992, 0.4631], ["O", "8b", 0.0683, 0.0242, 0.7424], ["O", "8b", 0.0864, 0.4644, 0.1866], ["O", "8b", 0.1587, 0.1838, 0.4645], ["O", "8b", 0.2482, 0.4901, 0.2731]], "relaxed_in": "vdW-DF-cx", "starting_structure": "a calculated one from the Materials Project"}, "values": {"lowest_optical_vibration_at_Γ_in_cm⁻¹": 39, "highest_vibration_at_Γ_without_the_longitudinal_shift_in_cm⁻¹": 869}, "notes_on_the_results": {"notes": ["Optical vibrations at Γ in cm⁻¹, each with the element that has the largest share of its kinetic energy: 39 (56% Bi), 42 (85% Bi), 47 (48% Bi), 48 (51% Bi), 72 (80% Bi), 74 (96% Bi), 78 (80% Bi), 81 (89% Bi), 99 (84% Bi), 101 (54% Nb), 103 (57% O), 104 (65% Nb), 121 (66% O), 123 (49% O), 128 (52% Bi), 133 (76% Sr), 137 (85% Sr), 144 (53% Nb), 146 (60% O), 146 (79% Bi), 152 (73% Bi), 153 (74% Sr), 162 (48% Sr), 167 (81% O), 170 (57% O), 177 (39% O), 182 (55% Sr), 183 (69% O), 196 (76% O), 199 (66% O), 214 (90% O), 214 (65% O), 222 (83% O), 226 (80% O), 226 (52% O), 239 (82% O), 242 (91% O), 248 (86% O), 257 (77% O), 260 (96% O), 271 (94% O), 273 (79% O), 279 (86% O), 301 (98% O), 303 (95% O), 311 (54% O), 315 (99% O), 322 (96% O), 324 (73% O), 329 (54% Nb), 331 (67% Nb), 342 (65% O), 353 (56% Nb), 355 (94% O), 357 (98% O), 380 (98% O), 412 (100% O), 414 (89% O), 416 (94% O), 423 (90% O), 432 (99% O), 436 (96% O), 438 (91% O), 441 (89% O), 443 (97% O), 471 (99% O), 499 (96% O), 519 (97% O), 552 (98% O), 559 (98% O), 566 (98% O), 576 (98% O), 593 (93% O), 619 (88% O), 629 (89% O), 630 (88% O), 632 (87% O), 725 (96% O), 771 (87% O), 868 (99% O), 869 (99% O). In a polar crystal these are the transverse frequencies.", "Each element's frequency in cm⁻¹, if one of its atoms moved in every primitive cell, all in step, with the other atoms held, as a root mean square over sites and directions: Sr 155, Bi 115, Nb 283 and O 424. The root mean square of all the frequencies at Γ, with the three acoustic ones as zero, is 361 cm⁻¹."]}, "run_times": {"this_calculation": ["VASP, vdW-DF-cx forces in one displaced cell for Γ phonons, 44 runs (28 atoms, 48 k-points): 9.9 to 37 min each on 16 vCPUs, summing to 14 h."]}}